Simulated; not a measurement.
{"formula": "Li", "space_group": "Im-3m", "property": "the elastic constants, and the bulk, shear and Young's moduli", "method": {"name": "small strains, starting from the crystal as relaxed in r²SCAN", "program": "our DFT code", "run_in": "r²SCAN", "as_run": ["Our DFT code strained the relaxed crystal, in r²SCAN."], "in_general": "The cell is strained slightly along each independent direction, its atoms are relaxed, and the elastic constants are read from the stresses, in the ground state's own method and magnetic order. The moduli are Hill's means for a dense polycrystal at 0 K. They say how a perfect crystal gives at first, and nothing of when it yields or breaks. Our DFT code, VASP or ABINIT gives the forces and stresses, and our own scripts fit the constants to them. Outside our DFT code they also relax the atoms, and they correct VASP's stress for its cutoff."}, "notes": ["Our DFT code strained the relaxed crystal, in r²SCAN."], "caution": "Some of these results are doubtful; see the notes after them.", "structure": {"cell": {"a": 3.477}, "sites": [["Li", "2a", 0, 0, 0]], "relaxed_in": "r²SCAN", "starting_structure": "a measured one from the Crystallography Open Database"}, "values": {"bulk_modulus_in_GPa": 13, "shear_modulus_in_GPa": 5, "Young's_modulus_in_GPa": 12}, "notes_on_the_results": {"notes": ["Elastic constants in GPa (atoms relaxed under strains of about 2%): C₁₁ = 14.3, C₁₂ = 12.4, C₄₄ = 11.1.", "A polycrystal, by Hill's mean: bulk modulus 13.0 GPa, shear modulus 4.5 GPa, Young's modulus 12.2 GPa, Poisson's ratio 0.34. The crystal is so anisotropic that the mean is only a rough guide, since Reuss's and Voigt's bounds put the shear modulus between 2.1 and 7.0 GPa."]}, "run_times": {"this_calculation": ["Our DFT code, r²SCAN relaxation in a fixed cell for the elastic constants, 2 runs (1 atom, 27×27×27 k-mesh, 1 step): 3 to 7 s each on 16 vCPUs (AMD EPYC)."]}}